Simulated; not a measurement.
{"formula": "RbZnBe3F9", "space_group": "P-6c2", "property": "Pockels effect", "method": {"name": "r²SCAN perturbation theory for χ⁽²⁾, the Raman tensors, the Born charges and the vibrations at Γ, in a clamped cell at 0 K and at low optical frequency", "program": "The DFT code, with our own scripts for combining those by Veithen, Gonze and Ghosez's formula", "known_error": "In our tests on ten bulk crystals with gaps over 1.5 eV in r²SCAN, a main entry was typically 16% from the measured one and 0.6 to 1.3 times it, but three or four times off against films of AlN and GaN, and other entries were rougher."}, "notes": ["r is in Voigt's notation, with x along a and z along c. Symmetry gives the entries that aren't listed, and all change sign in the inverted crystal.", "Each largest value is over all polarisations of the light and directions of the field. The field's sense, which isn't given, is the one that makes r positive, and its parts' signs follow that.", "A field E changes the refractive index n by −n³rE/2.", "The remaining notes are on the crystal's structure and ground state.", "The gap of a halide in r²SCAN is typically 25 to 35% too narrow, by our tests."], "values": {"largest_r_pm_per_V": 0.45, "largest_n3r_pm_per_V": 1.18, "largest_n3r_over_the_permittivity_along_the_field_pm_per_V": 0.27, "of_the_largest_r": {"light_polarised": "along a", "field": "at θ = 90° from z and φ = 90° from x", "electrons_part_pm_per_V": 0.08, "ions_part_pm_per_V": 0.38, "clamped_permittivity_along_the_field": 4.29, "vibrations_that_give_most": [{"frequency_cm-1": 111, "part_pm_per_V": 0.18, "kinetic_energy": "79% on F and 11% on Be"}, {"frequency_cm-1": 285, "part_pm_per_V": 0.15, "kinetic_energy": "84% on F and 14% on Zn"}, {"frequency_cm-1": 101, "part_pm_per_V": 0.11, "kinetic_energy": "65% on Rb and 25% on F"}]}, "r_pm_per_V": {"r22": -0.45}, "electrons_parts_pm_per_V": {"r22": -0.08}, "ions_parts_pm_per_V": {"r22": -0.38}, "refractive_indices_for_light_polarised": {"across c": 1.374, "along c": 1.367}}, "structure": {"cell": {"a": 6.675, "c": 9.674}, "sites": [["Rb", "2a", 0, 0, 0], ["Zn", "2c", "1/3", "2/3", 0], ["Be", "6k", 0.4561, 0.0559, 0.25], ["F", "6k", 0.4249, 0.2766, 0.25], ["F", "12l", 0.0817, 0.4213, 0.1192]], "relaxed_in": "r²SCAN", "starting_structure": "a calculated one from the Materials Project"}, "ground_state": {"method": "r²SCAN", "program": "dft", "energy_above_hull_meV_per_atom": 0, "magnetic_order": "none"}, "notes_on_the_results": {"notes": ["The electrons' response keeps r²SCAN's own gap, which is about 7.0 eV on its k-mesh, though a mesh can miss the band edges. The cell is clamped, as above its acoustic resonances, so the part that a piezoelectric strain adds is left out.", "The product n³r is largest for about the same light and field as r.", "The ratio of n³r to the clamped permittivity along the field is largest for about the same light and field as r."]}, "run_times": {"this_property": ["r²SCAN DFPT Raman tensors and χ⁽²⁾ with their ground state (28 atoms, 18 k-points, further k-points of its own for the field's response): 79 s on 16 vCPUs (Intel Xeon).", "r²SCAN DFPT Γ-point phonons, permittivity and Born charges with their ground state (28 atoms, 48 k-points, further k-points of its own for the field's response): 1.8 min on 16 vCPUs (Intel Xeon).", "Together these used 50 vCPU-minutes."]}}